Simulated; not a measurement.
{"formula": "Zn2Ge2As3P", "space_group": "C2", "property": "Pockels effect", "method": {"name": "r²SCAN perturbation theory for χ⁽²⁾, the Raman tensors, the Born charges and the vibrations at Γ, in a clamped cell at 0 K and at low optical frequency", "program": "The DFT code, with our own scripts for combining those by Veithen, Gonze and Ghosez's formula", "known_error": "In our tests on three crystals whose gaps in r²SCAN are under 1.5 eV, CdSe's r was 0.9 times the measured one, GaAs's 1.4 times, and CuCl's had the wrong sign."}, "notes": ["r is in Voigt's notation, with x along a, y along b and z normal to both. Symmetry gives the entries that aren't listed, and all change sign in the inverted crystal.", "Each largest value is over all polarisations of the light and directions of the field. The field's sense, which isn't given, is the one that makes r positive, and its parts' signs follow that.", "A field E changes the refractive index n by −n³rE/2.", "The electrons' and the ions' parts are given for the six largest entries only."], "structure": {"cell": {"a": 12.393, "b": 5.625, "c": 5.605, "beta": 116.63}, "sites": [["Zn", "4c", 0.1208, 0, 0.8612], ["Ge", "4c", 0.1236, 0.4862, 0.3786], ["As", "2a", 0, 0.7392, 0], ["As", "4c", 0.2499, 0.2404, 0.2488], ["P", "2b", 0, 0.2484, 0.5]], "relaxed_in": "r²SCAN", "starting_structure": "a calculated one from the Open Quantum Materials Database"}, "values": {"largest_r_pm_per_V": 4.26, "largest_n3r_pm_per_V": 192, "largest_n3r_over_the_permittivity_along_the_field_pm_per_V": 13.4, "of_the_largest_r": {"light_polarised": "at θ = 73° from z and φ = 142° from x", "field": "at θ = 75° from z and φ = 145° from x", "electrons_part_pm_per_V": 5.2, "ions_part_pm_per_V": -0.94, "clamped_permittivity_along_the_field": 14.3, "vibrations_that_give_most": [{"frequency_cm-1": 359, "part_pm_per_V": -0.28, "kinetic_energy": "78% on P and 21% on Ge"}, {"frequency_cm-1": 350, "part_pm_per_V": -0.15, "kinetic_energy": "77% on P and 17% on Ge"}, {"frequency_cm-1": 272, "part_pm_per_V": -0.15, "kinetic_energy": "51% on Ge and 47% on As"}]}, "r_pm_per_V": {"r61": 2.85, "r12": 2.77, "r43": -2.57, "r32": -2.53, "r41": -2.38, "r63": -2.25, "r52": -2.2, "r22": 0.16}, "electrons_parts_pm_per_V": {"r61": 3.55, "r12": 3.43, "r43": -3.16, "r32": -3.14, "r41": -2.77, "r63": -2.62}, "ions_parts_pm_per_V": {"r61": -0.7, "r12": -0.66, "r43": 0.6, "r32": 0.61, "r41": 0.39, "r63": 0.38}, "refractive_indices_for_light_polarised": {"along b": 3.523, "at θ = 10° from z and φ = 180° from x": 3.523, "at θ = 80° from z and φ = 0° from x": 3.595}}, "ground_state": {"method": "r²SCAN", "program": "dft", "energy_above_hull_meV_per_atom": 3, "magnetic_order": "none"}, "notes_on_the_results": {"notes": ["The electrons' response keeps r²SCAN's own gap, which is about 0.9 eV on its k-mesh, though a mesh can miss the band edges. The cell is clamped, as above its acoustic resonances, so the part that a piezoelectric strain adds is left out.", "The product n³r is largest for about the same light and field as r.", "The ratio of n³r to the clamped permittivity along the field is largest for about the same light and field as r.", "The remaining notes are on the crystal's structure and ground state.", "At its size, the gap in r²SCAN is typically 20 to 40% too narrow, by our tests, and can be under half the real one."]}, "run_times": {"this_property": ["r²SCAN DFPT Raman tensors and χ⁽²⁾ with their ground state (8 atoms, 4×4×4 k-mesh, 8×8×8 k-mesh for the density and further k-points of its own for the field's response): 39 min on 16 vCPUs (AMD EPYC).", "r²SCAN DFPT Γ-point phonons, permittivity and Born charges with their ground state (8 atoms, 128 k-points, 432-point k-mesh for the density and further k-points of its own for the field's response): 2.5 min on 16 vCPUs (AMD EPYC).", "Together these used 11 vCPU-hours."]}}